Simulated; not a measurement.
{"formula": "Li2YScS4", "space_group": "P2/m", "property": "orbital make-up of the electronic states", "method": {"name": "r²SCAN, with Löwdin's projections of the states", "program": "our DFT code", "known_error": "In our tests on 61 crystals, our DFT code and VASP agreed within 0.05 eV on a centre and 1 point on a share nine times in ten, but another choice of orbitals often changes a share by 10 to 60% of itself, and typically moves a centre by 0.1 eV, or by 0.3 for an early metal's d and 0.7 for a metal's p."}, "notes": ["Our DFT code projects the states on free atoms' orbitals, made orthogonal by Löwdin's method, and our own script averages over energy, so counts and shares are approximate.", "A shell's centre is the mean energy of the middle 80% of its filled states, over all its element's atoms, and its marks are the means around their 10% and 90% points. Its count includes its share of the bonds, so a formally empty shell has one too.", "Energies are from the valence-band top, and states are counted down to −17 eV. A shell may have gaps between its marks, so its centre is a mean and needn't be a level. Weight in a distant band can pull a mark far out, and the centre too.", "The shares of the highest filled and the lowest empty state are means over any states that are degenerate with them. Those within 0.3 eV can differ, since a flatter band nearby can outweigh that state.", "The rest of the states lies in shells that aren't named, such as most elements' outer s, or in no orbital, as between the atoms. Most metals' empty p shells aren't projected on, so their neighbours' counts and shares take in part of that weight.", "The d shells of Y and Sc are wide enough to take in part of the neighbours' states, so their weight in the filled states can be too high.", "The remaining notes are on the crystal's structure and ground state.", "The gap in r²SCAN is typically 20 to 30% too narrow, by our tests."], "values": {"filled_shells": {"Y 4d": {"electrons_per_atom": 1.8, "centre_eV": null, "lower_mark_eV": null, "upper_mark_eV": -1.2}, "Sc 3d": {"electrons_per_atom": 1.6, "centre_eV": null, "lower_mark_eV": null, "upper_mark_eV": -1.2}, "S 3p": {"electrons_per_atom": 4.9, "centre_eV": -1.9, "lower_mark_eV": -3.3, "upper_mark_eV": -0.7}}, "shares_within_0.3_eV_of_the_valence_band_top_percent": {"S 3p": 96, "Y 4d": 1, "Sc 3d": 1, "the rest": 2}, "shares_within_0.3_eV_of_the_conduction_band_bottom_percent": {"Sc 3d": 57, "Y 4d": 26, "S 3p": 9, "the rest": 8}, "shares_of_the_highest_filled_state_percent": {"S 3p": 98, "the rest": 2}, "shares_of_the_lowest_empty_state_percent": {"Sc 3d": 55, "Y 4d": 29, "S 3p": 8, "the rest": 8}}, "structure": {"cell": {"a": 6.509, "b": 3.802, "c": 6.589, "beta": 109.71}, "sites": [["Li", "1a", 0, 0, 0], ["Li", "1f", 0, 0.5, 0.5], ["Y", "1e", 0.5, 0.5, 0], ["Sc", "1g", 0.5, 0, 0.5], ["S", "2m", 0.2524, 0, 0.7389], ["S", "2n", 0.2584, 0.5, 0.2638]], "relaxed_in": "r²SCAN", "starting_structure": "a calculated one from the Alexandria database"}, "ground_state": {"method": "r²SCAN", "program": "our DFT code", "energy_above_hull_meV_per_atom": 13, "magnetic_order": "none"}, "notes_on_the_results": {"notes": ["Part of Y 4d lies far down, among the s bands, which pull its lower mark down to −11.6 eV, and can pull its centre too, which comes out at −3.36 eV, so neither is given as a value.", "Part of Sc 3d lies far down, among the s bands, which pull its lower mark down to −8.5 eV, and can pull its centre too, which comes out at −2.43 eV, so neither is given as a value."]}, "run_times": {"this_property": ["Our DFT code, r²SCAN single point with density of states (8 atoms, 112 k-points, 1,215-point k-mesh for the density of states): 15 s on 16 vCPUs (Intel Xeon)."]}}